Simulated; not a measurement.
{"compound": "In(C5H15N2Si)3", "formula": "C15H45InN6Si3", "g_per_mol": 508.6, "ligands_with_charges_guessed_from_their_bond_lengths": {"C5H15N2Si": "CN(C)[N-][Si](C)(C)C, bound by 1 N"}, "crystal": "The start is a measured structure (at 173 K, Bing Luo et al., 2003, doi:10.1021/ic020693f; COD 4313678). As it's used here, it's in P-1 and is made of molecules, with 4 C15H45InN6Si3 in a primitive cell.", "method": "Plane-wave PAW DFT in VASP 6.6.1, at 520 eV, without spin–orbit coupling. rev-vdW-DF2 relaxed the crystal, with its cell and in its starting symmetry unless a mode at Γ proved clearly unstable, and the free molecule. r²SCAN-D4, r²SCAN+rVV10 and, in all but the dearest crystals, PBE0-D4 are single points on those structures. The compound is taken to stay this crystal and to evaporate whole: melting, other crystal forms, the loss of a ligand and decomposition weren't calculated, so a value doesn't show that it can be sublimed. Each molecule is in a cube that keeps it over 9 Å from its images, with a dipole correction. The crystal's k-mesh is 2×1×1 for its energies, in a primitive cell of 14.2×14.4×14.5 Å, and repeats over at least 10.5 Å for its relaxation. PBE0's exact exchange is cut off at 7 Å in both phases. No larger or smaller molecule was tried in the vapour. Its vibrations weren't calculated, so it has no vapour pressure, and the crystal's stability is untested.", "known_errors": ["In a check against measurements, rev-vdW-DF2 met our marks for enthalpies and temperatures, but missed our mark for changes between like compounds. They're mostly halides, carbonyls, cyclopentadienyls and β-diketonates, with no amide or alkoxide. Some vibrations, single points and gases' shapes were redone after its first scores.", "On 69 measured crystals the enthalpy's mean error was 13% in rev-vdW-DF2, 13% in r²SCAN-D4, 19% in r²SCAN+rVV10 and 11% in PBE0-D4, with biases of +8%, +3%, +17% and +3%. Part of that is the measurements', as two of one compound differ by 13% on average, in the 39 that have several. In rev-vdW-DF2 the change between 92 like pairs was off by 14 kJ/mol (81% of its mean size), with the right sign in 40 of the 53 changes of 10 kJ/mol or more.", "On 29, the kelvins at which a measured pressure is reached were off by 8%, 12%, 8% and 12%, in that order of methods, and the pressures by a mean 1.0, 1.6, 1.0 and 1.7 powers of ten. For the 16 metal-organics, hypothetical packings included, log10 of the calculated pressure over the measured one averaged +1.2, +1.9, +0.1 and +2.4, and 9 M(acac)3's entropies of sublimation were 12 to 20% too high, which r²SCAN+rVV10's high enthalpies offset.", "Hypothetical packings were off by 24% in 25 enthalpies and 15% in 6 temperatures, in rev-vdW-DF2. The worst temperature, ZrBr4's, was off by -44%.", "A second DFT program, our DFT code, repeated 44 early crystals' static energies on the same structures. It differed by a mean 1.5% in r²SCAN+rVV10, but was always lower in rev-vdW-DF2: by 4 to 7% for compounds with carbon, and by up to 18% for halides.", "In small crystals, 680 eV (six tested) or finer grids (five) moved the static energies by 0.6% at most. Another 3 Å on the least vacuum and the mesh's least repeat (eleven) moved them by up to 0.3%, or 2% in SbI3. A larger cell for the vibrations moved six crystals' entropies by up to 1.6%, and their lowest optical modes by up to 7%, but in 39 whose first cell had forces of over 0.04 eV/Å it moved the entropy by up to 6%, and in 17 of those a low mode by 10 to 58%. ", "For a random 30 early molecules of over 35 atoms, a longer search of the gas's shapes, from another seed, gained at most 0.6 kJ/mol (0.3% of the static energy). "], "spin": {"net_unpaired_electrons": "0", "about": "No other spin of the crystal's own molecule was calculated."}, "sublimation": [{"change": "In(C5H15N2Si)3, crystal → In(C5H15N2Si)3, gas", "static_energy_kJ_per_mol": {"rev-vdW-DF2": 131.3, "r²SCAN-D4": 113.4, "r²SCAN+rVV10": 130.6, "PBE0-D4": 111.0, "range": "20.3 kJ/mol, 17% of their mean size"}, "enthalpy_at_298_K_kJ_per_mol_guessed_as_2RT_less": {"rev-vdW-DF2": 126.3, "r²SCAN-D4": 108.5, "r²SCAN+rVV10": 125.6, "PBE0-D4": 106.0, "range": "20.3 kJ/mol, 17% of their mean size"}}], "parts_of_the_first_static_energy_kJ_per_mol": {"parting_the_rigid_molecules_in_rev-vdW-DF2": 137.4, "their_relaxing_in_the_gas_in_rev-vdW-DF2": -6.0, "the_D4_term_of_r²SCAN-D4": 84.0, "the_D4_term_of_PBE0-D4": 130.7}, "in_rev-vdW-DF2": {"mean_bonds_Å": {"measured": {"In–N": 2.078}, "relaxed_crystal": {"In–N": 2.135}, "gas": {"In–N": 2.134}}, "crystal": {"density_g_per_cm3": 1.266, "short_contacts_between_molecules_Å": {"H···H": 2.06, "N···H": 2.67, "C···H": 2.88}, "space_group": "P-1", "hall_symbol": "-P 1", "cell_Å_and_degrees": [14.184, 14.435, 14.525, 73.645, 72.711, 74.328], "fractional_sites": "In 0.6481 0.6243 0.1347; In 0.8826 0.8412 0.3737; Si 0.7671 0.5902 0.9004; Si 0.4286 0.7950 0.1023; Si 0.5735 0.4064 0.2676; Si 0.9409 0.0483 0.2010; Si 0.7058 0.9262 0.5709; Si 0.0932 0.7250 0.4649; N 0.8692 0.5311 0.0401; N 0.5976 0.8539 0.0717; N 0.5868 0.5328 0.3611; N 0.7712 0.5725 0.0226; N 0.5567 0.7675 0.0987; N 0.6050 0.5159 0.2647; N 0.9971 0.8752 0.1505; N 0.6478 0.9034 0.4240; N 0.9603 0.6232 0.4712; N 0.9445 0.9221 0.2309; N 0.7350 0.8901 0.4594; N 0.9848 0.7184 0.4368; C 0.9052 0.5998 0.0710; C 0.8726 0.4363 0.1106; C 0.6345 0.8620 0.1514; C 0.6749 0.8586 0.9794; C 0.6791 0.5434 0.3776; C 0.5047 0.6165 0.3790; C 0.6300 0.6324 0.8991; C 0.8408 0.6842 0.8134; C 0.8168 0.4714 0.8556; C 0.3535 0.8677 0.1993; C 0.3894 0.6734 0.1311; C 0.4049 0.8705 0.9793; C 0.6506 0.2962 0.3366; C 0.4362 0.4073 0.3305; C 0.6003 0.3955 0.1358; C 0.9314 0.8292 0.1258; C 0.0893 0.8058 0.1685; C 0.6379 0.8104 0.4118; C 0.6469 0.9803 0.3342; C 0.9425 0.5922 0.3922; C 0.8754 0.6183 0.5575; C 0.8585 0.1177 0.1125; C 0.8906 0.0902 0.3210; C 0.0717 0.0739 0.1432; C 0.8298 0.9088 0.6023; C 0.6231 0.8487 0.6724; C 0.6366 0.0587 0.5587; C 0.2103 0.6460 0.4023; C 0.0862 0.6863 0.6019; C 0.1054 0.8578 0.4211; H 0.9044 0.6695 0.0150; H 0.9825 0.5679 0.0802; H 0.8554 0.6170 0.1428; H 0.8198 0.4431 0.1836; H 0.9498 0.4071 0.1209; H 0.8513 0.3841 0.0817; H 0.5726 0.8636 0.2182; H 0.6652 0.9293 0.1311; H 0.6957 0.7967 0.1692; H 0.7404 0.7957 0.9857; H 0.7019 0.9279 0.9598; H 0.6432 0.8554 0.9201; H 0.7380 0.4772 0.3674; H 0.6661 0.5543 0.4528; H 0.7072 0.6085 0.3235; H 0.5227 0.6866 0.3274; H 0.4899 0.6237 0.4558; H 0.4364 0.6043 0.3672; H 0.5867 0.5766 0.9480; H 0.6203 0.6424 0.8242; H 0.5958 0.7027 0.9228; H 0.8181 0.7547 0.8371; H 0.8286 0.6999 0.7386; H 0.9225 0.6578 0.8073; H 0.8984 0.4450 0.8499; H 0.8039 0.4819 0.7816; H 0.7779 0.4129 0.9058; H 0.3547 0.8229 0.2744; H 0.2740 0.8948 0.1954; H 0.3856 0.9328 0.1888; H 0.4250 0.6342 0.0702; H 0.3071 0.6854 0.1414; H 0.4079 0.6244 0.1995; H 0.4370 0.9373 0.9581; H 0.3233 0.8936 0.9828; H 0.4397 0.8286 0.9204; H 0.7306 0.2849 0.2964; H 0.6236 0.2284 0.3461; H 0.6461 0.3051 0.4109; H 0.4194 0.4233 0.4043; H 0.4177 0.3351 0.3405; H 0.3856 0.4639 0.2885; H 0.5507 0.4539 0.0941; H 0.5866 0.3243 0.1341; H 0.6791 0.3990 0.0963; H 0.9032 0.7704 0.1895; H 0.9723 0.7954 0.0621; H 0.8656 0.8850 0.1075; H 0.0734 0.7449 0.2341; H 0.1389 0.8452 0.1816; H 0.1286 0.7740 0.1032; H 0.7038 0.7809 0.3549; H 0.5684 0.8196 0.3882; H 0.6360 0.7557 0.4822; H 0.5774 0.9901 0.3102; H 0.7133 0.9616 0.2731; H 0.6501 0.0501 0.3486; H 0.8769 0.6440 0.3645; H 0.9259 0.5177 0.4195; H 0.0093 0.5922 0.3297; H 0.8936 0.6379 0.6171; H 0.8615 0.5427 0.5827; H 0.8054 0.6703 0.5408; H 0.8856 0.0891 0.0442; H 0.8596 0.1972 0.0915; H 0.7793 0.1102 0.1452; H 0.8160 0.0732 0.3614; H 0.8828 0.1708 0.3069; H 0.9431 0.0567 0.3699; H 0.1203 0.0426 0.1960; H 0.0698 0.1540 0.1197; H 0.1071 0.0416 0.0776; H 0.8730 0.8325 0.6046; H 0.8176 0.9244 0.6756; H 0.8768 0.9592 0.5486; H 0.5546 0.8500 0.6505; H 0.5989 0.8760 0.7414; H 0.6633 0.7715 0.6891; H 0.6838 0.1099 0.5070; H 0.6117 0.0798 0.6309; H 0.5691 0.0687 0.5310; H 0.2086 0.5669 0.4280; H 0.2768 0.6567 0.4197; H 0.2216 0.6652 0.3214; H 0.0255 0.7360 0.6430; H 0.1579 0.6882 0.6159; H 0.0727 0.6107 0.6333; H 0.1039 0.8871 0.3427; H 0.1777 0.8651 0.4294; H 0.0450 0.9052 0.4652"}, "gas": {"In(C5H15N2Si)3": {"search": "The learned potential OrbMol-v2 relaxed 40 shaken starts, with any groups turned, and no other isomer tried. DFT relaxed the shape that it has in the crystal's start, and the potential's lowest. They ended within 0.3 kJ/mol.", "ligand_atoms_at_bonding_distance": "In has 3 N", "dipole_D": 2.24, "structure_Å": "In -0.219 -0.305 0.155; Si -2.047 1.753 -1.941; Si 2.478 -1.386 -1.723; Si 1.109 1.778 2.577; N -3.133 0.824 0.272; N 0.168 -2.641 -1.888; N 1.065 -0.828 2.957; N -1.927 0.801 -0.486; N 0.811 -1.548 -1.241; N 0.708 0.178 2.015; C -3.702 -0.506 0.376; C -2.948 1.440 1.578; C -0.266 -3.631 -0.920; C -0.925 -2.205 -2.745; C -0.110 -1.541 3.423; C 2.078 -1.735 2.435; C -0.333 1.758 -2.722; C -3.311 1.041 -3.145; C -2.559 3.520 -1.541; C 3.514 -2.863 -1.178; C 3.119 0.193 -0.921; C 2.618 -1.239 -3.596; C 2.936 1.889 3.022; C 0.738 2.955 1.155; C 0.110 2.259 4.101; H -3.880 -0.912 -0.629; H -4.651 -0.473 0.933; H -3.003 -1.201 0.910; H -2.209 0.876 2.194; H -3.909 1.467 2.115; H -2.580 2.467 1.450; H 0.597 -3.977 -0.333; H -0.730 -4.489 -1.431; H -1.015 -3.196 -0.208; H -1.719 -1.684 -2.161; H -1.371 -3.076 -3.250; H -0.540 -1.510 -3.503; H -0.624 -2.065 2.576; H -0.823 -0.829 3.862; H 0.172 -2.292 4.177; H 1.713 -2.276 1.531; H 2.348 -2.473 3.205; H 2.973 -1.162 2.157; H 0.062 0.742 -2.879; H 0.390 2.315 -2.103; H -0.371 2.257 -3.705; H -3.433 1.690 -4.027; H -4.296 0.953 -2.659; H -3.016 0.041 -3.500; H -3.523 3.535 -1.008; H -2.677 4.114 -2.463; H -1.810 4.025 -0.910; H 3.558 -2.946 -0.080; H 4.548 -2.786 -1.553; H 3.087 -3.798 -1.573; H 2.634 1.087 -1.348; H 4.202 0.292 -1.103; H 2.962 0.205 0.169; H 2.172 -2.117 -4.089; H 3.674 -1.179 -3.908; H 2.105 -0.338 -3.969; H 3.193 1.148 3.795; H 3.184 2.888 3.418; H 3.577 1.706 2.144; H 1.426 2.794 0.308; H 0.871 3.998 1.488; H -0.293 2.854 0.782; H -0.968 2.313 3.881; H 0.425 3.241 4.492; H 0.257 1.519 4.905"}}}, "run_times": ["r²SCAN single point on a molecule, to choose its spin, in VASP (70 atoms): 68 s on 32 vCPUs (AMD EPYC).", "rev-vdW-DF2 relaxation of a crystal and its cell in VASP (280 atoms): 1,866 s on 32 vCPUs (AMD EPYC).", "single points on a crystal, up to r²SCAN+rVV10, in VASP (280 atoms): 810 s on 32 vCPUs (Intel Xeon).", "single points on a crystal, up to PBE0, in VASP (280 atoms): 3,838 s on 32 vCPUs (AMD EPYC).", "rev-vdW-DF2 single point on a molecule in its crystal's shape, in VASP, 2 runs (70 atoms): 121 to 134 s each on 32 vCPUs (AMD EPYC).", "a search of a molecule's shapes, with the learned potential OrbMol-v2 (70 atoms): 253 s on 8 vCPUs (AMD EPYC).", "rev-vdW-DF2 relaxation of a molecule in VASP, 2 runs (70 atoms): 435 to 707 s each on 32 vCPUs (Intel Xeon).", "single points on a molecule, up to r²SCAN+rVV10, in VASP (70 atoms): 605 s on 32 vCPUs (AMD EPYC).", "single points on a molecule, up to PBE0, in VASP (70 atoms): 1,214 s on 32 vCPUs (Intel Xeon)."]}